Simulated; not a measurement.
{"formula": "Tl2ZnI4", "space_group": "P2_1", "property": "refractive index and optical absorption", "method": {"name": "r²SCAN+rVV10 by independent particles, moved to HSE06's gap, without excitons, local fields, phonons or spin–orbit coupling", "program": "dft", "known_error": "In our tests on 54 crystals with direct gaps over 1.2 eV, it missed the refractive index measured below the gap by 3% on average, while Abbe numbers were about a quarter too high, and absorption near the edge was often only half the measured."}, "notes": ["If p, d or f levels of Tl and I form a band edge, spin–orbit coupling mixes them, which can brighten a weak or forbidden transition, though not one that parity forbids, and can shrink the spread between polarisations.", "The onsets share the error of HSE06's gap. In our tests on ten halides of Tl or Pb, HSE06 without spin–orbit coupling missed the measured gap by 0.3 eV on average, either way.", "In our tests on five halides of Tl or Pb, HSE06's gap with the coupling was 0.4 to 1.0 eV narrower than the measured one.", "Coordinates of k are in the reciprocal axes of the conventional cell.", "The remaining notes are on the crystal's structure and ground state.", "Without spin–orbit coupling, the gap in r²SCAN+rVV10 of a halide of Tl or Pb is typically about 10% too narrow.", "With spin–orbit coupling a gap in r²SCAN+rVV10 is usually too narrow, so it needn't be nearer the real one than the gap without."], "caution": "Some of these results are doubtful; see the notes after them.", "values": {"refractive_index_at_long_wavelengths": 2.27, "electronic_permittivity": 5.14, "refractive_index_at_589_nm": 2.39, "refractive_index_at_589_nm_by_polarisation": {"along b": 2.36, "nearly perpendicular to the bc plane": 2.39, "at 3° from c": 2.43}, "birefringence_at_long_wavelengths": 0.057, "birefringence_at_589_nm": 0.069, "abbe_number": 13, "onset_of_direct_absorption_at_1_per_μm_eV": 3.7, "onset_above_band_gap_eV": 0.15, "onset_of_direct_absorption_at_10_per_μm_eV": 3.98, "direct_absorption_at_589_nm_per_μm": 0, "efficiency_of_an_ideal_solar_cell_0.5_μm_thick_by_direct_absorption_percent": 0.6}, "structure": {"cell": {"a": 7.706, "b": 8.009, "c": 9.214, "beta": 107.61}, "sites": [["Tl", "2a", 0.2321, 0, 0.0566], ["Tl", "2a", 0.2506, 0.9899, 0.5647], ["Zn", "2a", 0.2159, 0.5452, 0.8005], ["I", "2a", 0.0243, 0.2712, 0.7487], ["I", "2a", 0.0345, 0.2799, 0.2679], ["I", "2a", 0.4044, 0.576, 0.0864], ["I", "2a", 0.4123, 0.5689, 0.615]], "relaxed_in": "r²SCAN+rVV10", "starting_structure": "a measured one from the Crystallography Open Database"}, "ground_state": {"method": "r²SCAN+rVV10", "program": "dft", "energy_above_hull_meV_per_atom": 1, "magnetic_order": "none"}, "notes_on_the_results": {"notes": ["Every transition is moved up by 0.41 eV, which makes the least direct gap 3.55 eV, as in HSE06. That is also its band gap.", "The transition across r²SCAN+rVV10's least direct gap, at the zone-boundary point k = (0.5, 0, 0), is weak: its Kane energy 2|p|²/m is 0.02 eV, as a mean over polarisations. The first transition at that point whose mean Kane energy is 1 eV or more lies 0.26 eV higher.", "Some polarisation reaches 1 per μm at 3.66 eV, and at 3.75 eV all of them do, a spread of 0.09 eV. The first polarisation lies along a and the last along b, 90° apart.", "Up to 11 eV, the mean ε₂, smoothed, has a peak of 11 at 5.3 eV.", "Spin–orbit coupling, which is left out, narrows the least direct gap by 0.49 eV, and may move the onsets by as much. A solar cell's efficiency could be far from this one."]}, "run_times": {"this_property": ["HSE06 single point with band energies (14 atoms, 12 k-points, bands at 8 k-points): 86 s on 16 vCPUs (AMD EPYC).", "r²SCAN+rVV10 single point with independent-particle optics, 2 runs (14 atoms, 30 k-points): 96 s (1 k-point for the optics, 36 empty bands) and 25 min (91 empty bands) on 4 vCPUs (AMD EPYC).", "Together these used 2.1 vCPU-hours."]}}